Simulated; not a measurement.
{"formula": "RhSbTe", "space_group": "P2_13", "property": "lattice thermal conductivity", "of": {"temperature_K": 600}, "method": {"name": "the phonons' Boltzmann equation with three-phonon, four-phonon and isotope scattering, and wave-like tunnelling between branches, on forces from r²SCAN", "program": "The DFT code, phono3py 4.13 and FourPhonon 1.3, with our own scripts for the force constants", "known_error": "In our test of r²SCAN near 300 K on 44 crystals that are bonded in three dimensions, it lay typically 13% above single crystals' measured values and 50% above polycrystals', and one in ten was off by a factor of 2."}, "notes": ["The crystal is taken as perfectly ordered, and any mixing of its elements on one kind of site, as in a solid solution, would usually lower the conductivity, and greatly if their masses differ widely.", "The conductivity is a mean over directions, for the perfect lattice as it is at 0 K, whether or not that survives to this temperature.", "The force constants were fitted to the forces in 90 randomly displaced supercells, with Born charges found by perturbation theory with r²SCAN.", "The strongest bonds set the cubic forces' share, which says little of a loosely held atom.", "The carriers' medians are weighted by the heat that each mode carries, and that of the free path needn't be the product of the other two. These medians follow whichever modes still carry the heat, so more scattering can raise them.", "Branches are counted from the lowest at each wavevector.", "The phonons' mesh has 729 wavevectors, and a listed mode's share of the heat is that of all its equivalent wavevectors together. The modes nearest Γ also stand for the longer waves that the mesh misses, so their shares, and those of the lowest frequencies, depend on the mesh.", "Tunnelling between branches is in the conductivity, and is left out of the shares of the heat and of the medians.", "Wavevectors q are in the reciprocal axes of the conventional cell.", "The values leave out spin–orbit coupling."], "caution": "The crystal's structure or ground state is in some doubt; see the notes after the results.", "values": {"conductivity_W_per_m_K": 7.9, "isotopically_pure_conductivity_W_per_m_K": 8.1, "conductivity_in_100_nm_grains_W_per_m_K": 5.3, "frequency_below_which_heat_is_carried_in_100_nm_grains_cm-1": {"50%": 78, "90%": 154}, "percent_of_heat_by_the_lowest_three_branches_in_100_nm_grains": 54, "lattice_thermal_diffusivity_mm2_per_s": 4.3, "isochoric_heat_capacity_MJ_per_m3_K": 1.83, "heat_carriers": {"median_free_path_nm": 36, "median_speed_km_per_s": 2.4, "median_lifetime_ps": 14, "percent_of_heat_capacity_that_carries_half_the_heat": 2.4}, "frequency_below_which_heat_is_carried_cm-1": {"50%": 65, "90%": 141}, "percent_of_heat_by_frequency_cm-1": {"0 to 20": 4, "20 to 40": 23, "40 to 60": 16, "60 to 80": 21, "80 to 100": 9, "100 to 120": 9, "120 to 140": 8, "140 to 160": 4, "160 to 180": 4, "over 180": 2}, "percent_of_heat_by_branch": {"1": 23, "2": 23, "3": 19, "4": 4, "5": 3, "6": 1, "7 to 36": 25}, "modes_that_carry_the_most_heat": [{"branch": 3, "at": "q = (1/9, 1/9, 0)", "equivalent_wavevectors": 12, "frequency_cm-1": 39, "speed_km_per_s": 4.7, "lifetime_ps": 39, "percent_of_heat": 4.3}, {"branch": 3, "at": "q = (1/9, 0, 0)", "equivalent_wavevectors": 6, "frequency_cm-1": 30, "speed_km_per_s": 5.1, "lifetime_ps": 53, "percent_of_heat": 4.1}, {"branch": 2, "at": "q = (1/9, 1/9, 0)", "equivalent_wavevectors": 12, "frequency_cm-1": 26, "speed_km_per_s": 3.1, "lifetime_ps": 50, "percent_of_heat": 2.5}, {"branch": 1, "at": "q = (1/9, 1/9, 0)", "equivalent_wavevectors": 12, "frequency_cm-1": 21, "speed_km_per_s": 2.6, "lifetime_ps": 59, "percent_of_heat": 2.2}, {"branch": 2, "at": "q = (2/9, 1/9, 1/9)", "equivalent_wavevectors": 24, "frequency_cm-1": 41, "speed_km_per_s": 2.8, "lifetime_ps": 32, "percent_of_heat": 2.0}, {"branch": 1, "at": "q = (1/9, 0, 0)", "equivalent_wavevectors": 6, "frequency_cm-1": 15, "speed_km_per_s": 2.6, "lifetime_ps": 92, "percent_of_heat": 1.9}, {"branch": 2, "at": "q = (1/9, 0, 0)", "equivalent_wavevectors": 6, "frequency_cm-1": 15, "speed_km_per_s": 2.6, "lifetime_ps": 91, "percent_of_heat": 1.9}, {"branch": 1, "at": "q = (2/9, 1/9, 1/9)", "equivalent_wavevectors": 24, "frequency_cm-1": 39, "speed_km_per_s": 2.7, "lifetime_ps": 33, "percent_of_heat": 1.8}], "heat_capacity_weighted_anharmonic_linewidth_percent_of_frequency": 0.63, "cubic_forces_at_classical_thermal_displacements_percent_of_harmonic": 19, "four_phonon_percent_of_heat_carrying_phonons_scattering": 10, "tunnelling_percent_of_conductivity": 3}, "structure": {"cell": {"a": 6.448}, "sites": [["Rh", "4a", 0.0021, 0.0021, 0.0021], ["Sb", "4a", 0.6266, 0.6266, 0.6266], ["Te", "4a", 0.3738, 0.3738, 0.3738]], "relaxed_in": "r²SCAN", "starting_structure": "a calculated one from the Materials Project"}, "ground_state": {"method": "r²SCAN", "program": "dft", "energy_above_hull_meV_per_atom": 0, "magnetic_order": "none"}, "notes_on_the_results": {"notes": ["The conductivity would be 16% higher without four-phonon scattering, and 3% lower in the relaxation-time approximation.", "Our own correction for the longest sound waves, which phono3py's mesh samples poorly, gives 8% of the conductivity.", "The grains' walls are taken to scatter every phonon. The conductivity in grains includes 0.21 W/(m K) of tunnelling, which was calculated again with the walls' scattering added to the modes' widths.", "By the fitted force constants, the lowest optical mode at Γ is 92 cm⁻¹, with 41% of its kinetic energy on Te, 40% on Sb and 19% on Rh; and the lowest mode of the waves that double the cell, at X, is 63 cm⁻¹, moving the atoms mostly across the wavevector, with 38% of its kinetic energy on Sb, 37% on Te and 24% on Rh. A mode can be low because its atoms are heavy, so these shares needn't show which atom is held most loosely.", "A separate calculation of its harmonic spectrum, by frozen waves, found no imaginary mode at its own wavevectors.", "The remaining notes are on the crystal's structure and ground state.", "Without spin–orbit coupling, a narrow gap in r²SCAN of a compound of Sb, Te, Hg or Tl can be too wide as well as too narrow."]}, "run_times": {"this_property": ["Drawing of randomly displaced supercells: 2 s on 4 vCPUs (AMD EPYC).", "r²SCAN single point, 45 runs: from 7 s (48 atoms, 6 k-points) to 44 s (60 atoms, 2×2×2 k-mesh) on 16 vCPUs, summing to 14 min.", "r²SCAN single point, 3 runs (60 atoms, 12 k-points): 4 s each on one H100 GPU, summing to 11 s.", "r²SCAN single point, 46 runs: from 12 s (36 atoms, 9 k-points) to 4.7 min (60 atoms, 9 k-points) on 4 vCPUs, summing to 40 min.", "r²SCAN DFPT permittivity and Born charges with their ground state (12 atoms, 128 k-points, further k-points of its own for the field's response): 86 s on 4 vCPUs (Intel Xeon 6975P-C).", "phono3py and FourPhonon, phonon Boltzmann transport with three-phonon scattering and randomly sampled four-phonon processes, after a fit of force constants to given forces (12 atoms, 729 three-phonon q-points): 2.0 min on 16 vCPUs (AMD EPYC).", "Together these used 7.0 vCPU-hours and 11 s of an H100."]}}